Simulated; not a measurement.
{"formula": "Cs2Ag2TiS4", "space_group": "P4_2/mcm", "property": "an insulator's gap by self-consistent GW, with excitons in the screening", "method": {"name": "QSGW with the vertex, starting from the crystal as relaxed in r²SCAN+rVV10", "program": "VASP 6.6.1; our DFT code", "as_run": ["QSGW with the vertex, by VASP on top of our DFT code's G₀W₀, on the structure that r²SCAN+rVV10 relaxed in our DFT code, without spin–orbit coupling or phonons. Starting from HSE06, the levels and orbitals are iterated in both G and the screening, first plainly and then with the attraction between electrons and holes in the screening."], "in_general": "Quasiparticle self-consistent GW, with a vertex that adds the attraction between electrons and holes to its screening, and so removes most of plain QSGW's excess. A like method missed measured gaps by 0.3 eV on average over 101 crystals (Großmann and colleagues, 2025). Spin–orbit coupling and phonons, which both narrow gaps, are left out. Our DFT code calculates the first step and VASP the further cycles. Our own scripts extrapolate the first step in plane waves and k-points, add the cycles' change, corrected for their coarse mesh, and interpolate onto denser bands.", "caveats": ["The vertex's step is from 4 k-points, with 68 filled bands and 36 empty ones. The numerical error is about ±0.35 eV, its largest part from the vertex's bands and cycles."]}, "notes": ["QSGW with the vertex, by VASP on top of our DFT code's G₀W₀, on the structure that r²SCAN+rVV10 relaxed in our DFT code, without spin–orbit coupling or phonons. Starting from HSE06, the levels and orbitals are iterated in both G and the screening, first plainly and then with the attraction between electrons and holes in the screening.", "The attraction between electrons and holes makes the electrons screen more strongly, and that is what narrows the gap."], "values": {"band_gap_by_QSGW_with_the_vertex_in_eV": null, "least_direct_gap_by_QSGW_with_the_vertex_in_eV": null}, "structure": {"cell": {"a": 6.005, "c": 13.597}, "sites": [["Cs", "4i", 0.2714, 0.2714, 0], ["Ag", "4e", 0, 0.5, 0.25], ["Ti", "2b", 0, 0, 0.25], ["S", "8o", 0.2158, 0.2158, 0.3513]], "relaxed_in": "r²SCAN+rVV10", "starting_structure": "a measured one from the Crystallography Open Database"}, "notes_on_the_results": {"notes": ["Band gap by QSGW with the vertex: not settled. It is roughly 3.0 eV, but the error is too large to count it.", "Between the two edge states HSE06 gives a gap of 2.39 eV, one step of GW from it gives 2.97, QSGW gives 3.22 and QSGW with the vertex gives 2.99."]}, "run_times": {"this_calculation": ["Our DFT code, G₀W₀@HSE06 quasiparticle energies with their ground state (18 atoms, 4 k-points, 1,205 bands, 100 eV screening cutoff): 68 s on 4 vCPUs (AMD EPYC).", "Our DFT code, G₀W₀@HSE06 quasiparticle energies with their ground state (18 atoms, 18 k-points, 1,205 bands, 100 eV screening cutoff): 1.9 min on 16 vCPUs (Intel Xeon).", "Our DFT code, G₀W₀@r²SCAN quasiparticle energies with their ground state, 2 runs (18 atoms, 2 k-points): 17 s (1,205 bands, 100 eV screening cutoff) and 61 s (1,290 bands, 105 eV screening cutoff) on 4 vCPUs (AMD EPYC).", "Our DFT code, G₀W₀@r²SCAN quasiparticle energies with their ground state (18 atoms, 2 k-points, 2,451 bands, 165 eV screening cutoff): 71 s on 16 vCPUs (Intel Xeon).", "Our DFT code, G₀W₀@r²SCAN quasiparticle energies with their ground state (18 atoms, 2 k-points, 4,759 bands, 260 eV screening cutoff): 1.7 min on 60 vCPUs (AMD EPYC).", "Our DFT code, r²SCAN+rVV10 single point with band energies (18 atoms, 18 k-points, bands at 4 k-points): 7 s on 4 vCPUs (AMD EPYC)."]}}